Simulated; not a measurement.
{"formula": "LaMoO4", "space_group": "I4_1/a", "property": "band gap and magnetic moments under pressure", "method": {"name": "r²SCAN+U (U = 2.7 eV on Mo), from cells of slightly less and more volume with the shape and atoms relaxed, at 0 K", "program": "dft", "known_error": "In our tests of r²SCAN on nine mostly stiff crystals without moments, the gap's dE/d ln V was on average 1.0 eV from the measured one and its dE/dP 7 meV per GPa, though a soft crystal's error per GPa can be many times that, and those tests say nothing of a magnet's slopes."}, "notes": ["The remaining notes are on the crystal's structure and ground state.", "The gap in r²SCAN+U may be too narrow, but a U on Mo or W can also open a gap in a crystal that is really a metal.", "r²SCAN+U can choose the wrong magnetic order, or give one to a crystal that really has none.", "A U can give moments to a compound with one d electron that really has none, as it does the metal SrVO₃, and VO₂, whose ions really pair."], "caution": "Some of these results are doubtful; see the notes after them.", "structure": {"origin_choice": 2, "cell": {"a": 5.411, "c": 11.665}, "sites": [["La", "4a", 0, 0.25, 0.125], ["Mo", "4b", 0, 0.25, 0.625], ["O", "16f", 0.1552, 0.0019, 0.2963]], "relaxed_in": "r²SCAN+U (U = 2.7 eV on Mo)", "starting_structure": "a calculated one from the Alexandria database"}, "values": {"gap_slope_with_pressure_meV_per_GPa": -15.0, "gap_slope_with_log_volume_eV": 1.78, "least_direct_gap_slope_with_log_volume_eV": 1.42, "log_moment_slope_with_log_volume": 0.05, "hydrostatic_bulk_modulus_GPa": 118}, "ground_state": {"method": "r²SCAN+U", "program": "dft", "energy_above_hull_meV_per_atom": 24, "band_gap_eV": 1.19, "magnetic_order": "ferromagnetic", "kind_of_order_is_decided_in_this_method": false}, "notes_on_the_results": {"notes": ["With 2% less and more volume (steps of 0.02 in ln V), and the shape and atoms relaxed, in the same magnetic order, the pressure changes by +2.45 and −2.29 GPa, which is a bulk modulus of 118 GPa. Each 1% of volume changes a by 0.25% and c by 0.50%.", "The r²SCAN+U gap changes by −37 meV when squeezed and by +34 meV when stretched, so dE/d ln V is 1.78 eV and dE/dP is −15.0 meV per GPa.", "The least direct gap changes by −30 meV when squeezed and by +27 meV when stretched, so its dE/d ln V is 1.42 eV and its dE/dP is −12.0 meV per GPa.", "The integral of the spin density's size, which is 0.18 μB per atom, changes by −0.09% when squeezed and by +0.11% when stretched, so d ln m/d ln V is 0.05. The net moment doesn't change.", "In this method a strain lowers the structure's energy, so it is mechanically unstable, and these results are for it with its symmetry kept.", "The remaining notes are on the crystal's structure and ground state.", "Another structure of this formula, one from Alexandria in space group C2/c, lies 14 meV per atom below the crystal.", "The magnetic order is undecided, since the lowest states are too close to rank with confidence.", "The gap depends on the order: in r²SCAN+U and on the same k-points, another state, with opposed spins and no net moment, has a gap that is 0.09 eV wider."]}, "run_times": {"this_property": ["r²SCAN+U relaxation in a fixed cell, 5 runs (12 atoms, 245 k-points, spin-polarised): from 11 s (1 step) to 22 s (3 steps) on 16 vCPUs (AMD EPYC), summing to 80 s.", "r²SCAN+U single point with band energies, 3 runs (12 atoms, 245 k-points, bands at 27 k-points, spin-polarised): 9 to 10 s each on 16 vCPUs (AMD EPYC), summing to 29 s.", "Together these used 29 vCPU-minutes."]}}